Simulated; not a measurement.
{"kind": "the pinning of a ferroelectric domain wall by a point defect", "material": "LiNbO₃", "phase": "the lithium niobate structure (R3c, on hexagonal axes), whose non-polar parent is R-3c", "condition": "on its own relaxed lattice", "wall": "180° wall on (11-20), the Y wall", "defect": "Zr in place of Nb, with a charge of −1", "site": "at (0.5, 0.5, 0.5) of the non-polar parent's rhombohedral cell", "method": "Plane-wave PAW DFT at 0 K, with no applied field and no zero-point energy, in our DFT code, whose builds are named with the runs below. The main method is r²SCAN+rVV10, on whose forces the structures were relaxed. The periodic cell has 220 sites and two walls, and is 28 Å long. Its vectors are held at the clean cell's, midway through a step. The defect repeats every 8.9 Å along the wall, one to 82 Å², and every energy is for that area. A uniform background balances its charge, with no correction. Its images make a charged sheet, whose field can attract a wall that is more polarisable than a domain. One wall was put at 4 places, 2.6 Å apart. At each, the defect began on its own site, wherever the switching had carried that, and its diffusion wasn't searched. Deep in a domain the defect lies 9.0 Å or more from either wall. Each time DFT relaxed it, the learned potential PET-MAD then relaxed 11 shaken copies, and DFT tried the lowest other forms that it found, and those from the wall's other places, if any. A wall's stated distance leaves out any slide or lean of under a fifth of a step. At its lowest place, the host's moves and any empty site count from a clean cell whose wall lies only about there, which can shift them by 0.1 Å or more. A climbing elastic band joins each place to the next. It began on the clean wall's path, and on another too where PET-MAD found a lower one from other orders of the moving rows. The values in r²SCAN, PBEsol, LDA and HSE06 are single points on the main method's structures, stretched to each one's own lattice, which tend to agree better than separate relaxations would. A step has separate humps for Li's and Nb's crossings, and the LDA's higher one can differ from the main method's, so no barrier is given in the LDA, and its energies at the bands' tops may lie under its own tops. Our DFT code's energies are on a shifted 2×2×1 k-mesh, at a cutoff of 540 eV (510 in HSE06). Its search for lower electronic states was on for each of those points, which were closed shells, without spin.", "numerical_checks": "For 55 cases in AlN, GaN and ZnO, a cell of 1.5 or 2 times the area, with longer columns, changed 54 bindings by 0.012 eV on average (7% of their mean size, and 0.15 eV at most, though some under 0.04 eV rose by half or more), and one by 0.22 eV, or 46% (GaN's N vacancy with a charge of +3, which took another form in the wider cell). But the barrier through the defect, less the clean wall's, fell in 46 of the 47 that have one, on average by about 100% of its mean size, and in nine enough to change its sign. For three defects in PbTiO₃, at 2.25 times the area, those two changes were 27% and 87%. For six at HfO₂'s Pbca wall, at twice the area, they were 7% and 104%, and for a charged vacancy the second changed sign. At another of HfO₂'s (010) walls three bindings fell by 8 to 38%, most for a charged vacancy that had held the wall partway through a step. So barriers, and such bindings, hold only for the cell that is named. Other walls of fluorites, and the niobates, hadn't been compared so. In 16 cases VASP's bindings on the same structures differed by 4% on average. Three times as many shaken copies changed none of 15 defects in AlN, HfO₂ and PbTiO₃ by over 1 meV, but shakes can miss a lower form altogether. Only fluorites can have had such starts, and the method says if they did. ", "series": ["The 180° wall on (11-20), the Y wall, in LiNbO₃, on its own relaxed lattice, with a defect at (0.5, 0.5, 0.5) of the non-polar parent's rhombohedral cell, in a supercell of 220 sites, changing the defect"], "lab_check": "No measured barrier or binding energy was found, nor any directly measured wall energy, so those are unchecked. The main method met all three marks on walls' structure, which were set beforehand. Across LiNbO₃'s Y wall Nb's shift changes by 55.5 pm, against an imaged 55 (1% more), and goes from −90% to +90% in 4.8 Å, against 2.6 to 5.2 (arXiv:1807.06525). The Y wall is 11% lower than the X wall, and is the one that real domains favour (as quoted in arXiv:1611.02059).", "frame": "The wall lies in the xy plane, with the domain A above it and B below, and a step moves it upwards, so that B grows. From the non-polar parent, A's cations are shifted against its anions towards +x, and B's towards −x, and at a 90° wall both towards +z as well. A row is a line of atoms along x.", "meanings": "The binding energy is how far the lowest of the wall's places lies below the defect deep in the domain that it prefers. It's about zero or negative for a defect that repels the wall. The highest climb is the largest rise from any place to a later one as the wall passes, where steps beyond those calculated are taken to have the clean barrier.", "binding_energy_eV": {"r²SCAN+rVV10": 0.101, "r²SCAN": 0.106, "PBEsol": 0.089, "LDA": 0.078, "HSE06": 0.109}, "energy_deep_in_B_less_that_deep_in_A_eV": {"r²SCAN+rVV10": 0.0, "r²SCAN": -0.001, "PBEsol": 0.001, "LDA": 0.004, "HSE06": -0.002}, "clean_wall's_barrier_eV": {"r²SCAN+rVV10": 0.212, "r²SCAN": 0.214, "PBEsol": 0.172}, "barrier_of_the_step_through_the_defect_upwards_and_downwards_eV": {"r²SCAN+rVV10": [0.131, 0.131], "r²SCAN": [0.12, 0.119], "PBEsol": [0.113, 0.112], "HSE06": [0.103, 0.102]}, "highest_climb_to_pass_the_defect_upwards_and_downwards_eV": {"r²SCAN+rVV10": [0.314, 0.313], "r²SCAN": [0.319, 0.32], "PBEsol": [0.262, 0.261], "HSE06": [0.328, 0.33]}, "as_the_wall_passes": {"states": ["defect deep in A", "wall 3.9 Å below the defect", "top of band 1", "wall 1.3 Å below the defect", "top of band 2", "wall 1.3 Å above the defect", "top of band 3", "wall 3.8 Å above the defect", "defect deep in B"], "energies_eV": {"r²SCAN+rVV10": [0.0, -0.01, 0.155, -0.101, 0.03, -0.1, 0.155, -0.01, 0.0], "r²SCAN": [0.0, -0.014, 0.149, -0.106, 0.014, -0.106, 0.149, -0.013, -0.001], "PBEsol": [0.0, -0.006, 0.125, -0.089, 0.024, -0.088, 0.126, -0.004, 0.001], "LDA": [0.0, 0.01, 0.117, -0.078, 0.052, -0.077, 0.119, 0.011, 0.004], "HSE06": [0.0, -0.018, 0.145, -0.111, -0.008, -0.11, 0.146, -0.016, -0.002]}}, "in_r²SCAN+rVV10": {"clean_wall_energy_mJ_per_m2": 174, "single_domain": {"lattice_Å": {"a": 5.117, "c": 13.838}, "change_of_polarisation_as_the_wall_passes_by_Berry_phases_µC_per_cm2": 165.4}, "deep_in_A": {"Zr in place of Nb": {"distances_to_the_nearest_counter_ions_Å": [2.01, 2.01, 2.02, 2.16, 2.16, 2.17], "Bader_charge": 2.68}, "furthest_move_of_a_host_atom": "O, by 0.14 Å"}, "deep_in_B": {"Zr in place of Nb": {"distances_to_the_nearest_counter_ions_Å": [2.01, 2.01, 2.02, 2.16, 2.17, 2.17], "Bader_charge": 2.68}, "furthest_move_of_a_host_atom": "O, by 0.14 Å"}, "at_the_lowest_of_the_wall's_places": {"Zr in place of Nb": {"distances_to_the_nearest_counter_ions_Å": [2.02, 2.04, 2.05, 2.12, 2.12, 2.13], "Bader_charge": 2.7}, "furthest_move_of_a_host_atom": "O, by 0.13 Å"}}, "from_the_last_filled_level_to_the_first_empty_one_on_the_k-mesh_deep_in_A_deep_in_B_and_at_the_lowest_place_eV": {"r²SCAN+rVV10": [3.59, 3.59, 3.54], "HSE06": [4.57, 4.58, 4.53], "with_the_walls_and_no_defect": {"r²SCAN+rVV10": 3.61, "HSE06": 4.6}}, "structure_in_r²SCAN+rVV10": {"about": "The atoms within 3.9 Å of the defect at the lowest of the wall's places, in Å from it.", "atoms": ["Zr 0.000 0.000 0.000", "O 1.007 -1.411 1.039", "O 1.003 1.632 0.688", "O 1.118 -0.074 -1.720", "O -1.379 -1.462 -0.688", "O -1.393 0.141 1.598", "O -1.251 1.386 -1.023", "Li -0.618 2.949 0.029", "Li -3.013 -0.030 0.032", "Li -0.657 -1.487 2.554", "Li 0.483 1.548 -2.605", "Li 1.669 1.540 2.556", "Li 1.669 -2.985 0.015", "Li -1.820 -1.465 -2.621", "Nb 2.105 -1.447 -2.527", "O 0.959 -0.145 3.467", "O 1.142 -2.951 -1.926", "O -1.153 0.200 -3.516", "Nb -2.246 1.517 2.548", "Nb 2.350 -1.443 2.500", "Nb 2.309 2.920 -0.003", "O 1.086 3.182 -1.607", "Nb -2.292 -2.970 -0.034", "O 3.275 0.065 1.894", "O -1.341 3.015 1.893", "O -1.370 -3.152 1.648", "Nb -2.481 1.484 -2.517", "O 3.386 -1.641 -1.006"]}, "run_times": ["r²SCAN+rVV10 relaxation of the unit cell in our DFT code, with starts or steps proposed by the learned potential PET-MAD, and its Berry phases (10 atoms): 77 s on 8 vCPUs (AMD EPYC).", "r²SCAN+rVV10 relaxations and elastic bands of a clean wall in our DFT code, with starts or steps proposed by the learned potential PET-MAD (110 atoms): 1,343 s on 8 vCPUs (AMD EPYC).", "r²SCAN+rVV10 single points in our DFT code, with a search for lower electronic states, 3 runs (110 to 220 atoms): 279 to 1,459 s each on 16 vCPUs (AMD EPYC).", "r²SCAN+rVV10 relaxations and elastic bands of the clean wall in the defect's cell, in our DFT code, with starts or steps proposed by the learned potential PET-MAD (220 atoms): 1,283 s on 32 vCPUs (AMD EPYC).", "r²SCAN+rVV10 relaxations of the defect with the wall at one place, in our DFT code, with starts or steps proposed by the learned potential PET-MAD, 6 runs (220 atoms): 238 to 627 s each on 16 vCPUs (AMD EPYC, Intel Xeon).", "r²SCAN+rVV10 relaxations in our DFT code, where the defect's forms at the wall's places differed, from each other's: 12 s on 16 vCPUs (Intel Xeon).", "r²SCAN+rVV10 elastic bands of one step of the wall, in our DFT code, with starts or steps proposed by the learned potential PET-MAD, 3 runs (220 atoms): 1,057 to 3,169 s each on 16 vCPUs (AMD EPYC, Intel Xeon).", "r²SCAN relaxation of the unit cell in our DFT code, with starts or steps proposed by the learned potential PET-MAD, and its Berry phases (10 atoms): 94 s on 8 vCPUs (AMD EPYC).", "r²SCAN single points in our DFT code, with a search for lower electronic states, 2 runs (220 atoms): 487 to 2,650 s each on 16 vCPUs (AMD EPYC, AMD EPYC 9755).", "PBEsol relaxation of the unit cell in our DFT code, with starts or steps proposed by the learned potential PET-MAD, and its Berry phases (10 atoms): 50 s on 8 vCPUs (AMD EPYC).", "PBEsol single points in our DFT code, with a search for lower electronic states, 2 runs (220 atoms): 149 to 483 s each on 16 vCPUs (AMD EPYC, Intel Xeon).", "LDA relaxation of the unit cell in our DFT code, with starts or steps proposed by the learned potential PET-MAD, and its Berry phases (10 atoms): 43 s on 8 vCPUs (AMD EPYC).", "LDA single points in our DFT code, with a search for lower electronic states, 2 runs (220 atoms): 140 to 817 s each on 16 vCPUs (AMD EPYC, Intel Xeon).", "HSE06 relaxation of the unit cell in our DFT code, with starts or steps proposed by the learned potential PET-MAD (10 atoms): 138 s on 8 vCPUs (AMD EPYC).", "HSE06 single points in our DFT code, with a search for lower electronic states (220 atoms): 99 s on one H200.", "HSE06 single points in our DFT code, with a search for lower electronic states (220 atoms): 157 s on one H100."]}